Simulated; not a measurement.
{"formula": "Mg3ZnSe4", "space_group": "P-43m", "property": "thermal expansion", "method": {"name": "the quasi-harmonic approximation to first order (Grüneisen's relation), by finite displacements in r²SCAN+rVV10", "program": "The DFT code for the forces and stresses, with our own scripts for the phonons and their sums", "known_error": "In our test of r²SCAN on 31 insulators without moments, mostly simple and all bonded in three dimensions, the mean coefficient near 300 K was typically 9% from the measured one, and nine in ten were within 20%."}, "notes": ["The phonons are frozen waves at 5 special wavevectors, in supercells of up to 32 atoms, with the crystal pulled and pushed by up to 0.8%.", "The modes and the stiffness are kept as at 0 K, so above 300 K a real crystal's coefficient usually rises further than these do.", "The full quasi-harmonic approximation, which lets the crystal soften as it swells and here, as a simplification, takes each frequency as a straight line in the strain, tends to overshoot in insulators.", "The listed modes are at the volume of 0 K, and their Grüneisen parameters are for pressure from all sides. A single mode's is less sure than a group's, above all at a low frequency.", "Left out are defects, melting and other changes of phase, and any anharmonicity beyond the modes' shift with strain.", "A mean coefficient is over the directions, and at one temperature unless a range is named. The bulk moduli are Reuss's bound. Those at 0 and 300 K are the static lattice's at those temperatures' volumes, so they have only the softening that comes from swelling. The modes are grouped by frequency, and their Grüneisen parameters are weighted by heat capacity. Those, the thermal pressures and any compliances are at the volume of 0 K with zero-point motion, and the mean coefficient is the thermal pressure over three times the modulus there.", "Wavevectors q are in the reciprocal axes of the conventional cell.", "The remaining notes are on the crystal's structure and ground state.", "The gap in r²SCAN+rVV10 is typically 20 to 30% too narrow, by our tests."], "structure": {"cell": {"a": 5.857}, "sites": [["Mg", "3c", 0, 0.5, 0.5], ["Zn", "1a", 0, 0, 0], ["Se", "4e", 0.2434, 0.2434, 0.2434]], "relaxed_in": "r²SCAN+rVV10", "starting_structure": "a calculated one from the Alexandria database"}, "values": {"mean_linear_expansion_at_300_K_1e-6_per_K": 6.0, "mean_linear_expansion_by_temperature_1e-6_per_K": {"100 K": 1.5, "200 K": 4.9, "300 K": 6.0, "400 K": 6.4, "500 K": 6.6, "700 K": 6.8, "1000 K": 6.9, "1300 K": 6.9}, "mean_linear_expansion_from_300_to_1000_K_1e-6_per_K": 6.7, "fully_quasi_harmonic_expansion_at_300_K_1e-6_per_K": 6.1, "mean_gruneisen_parameter_at_300_K": 0.63, "mean_frequency_by_third_of_the_modes_cm-1": {"lowest": 74, "middle": 183, "highest": 292}, "gruneisen_parameter_by_third_of_the_modes": {"lowest": -0.8, "middle": 1.3, "highest": 1.5}, "part_of_mean_expansion_by_third_of_the_modes_1e-6_per_K": {"lowest": -2.6, "middle": 4.2, "highest": 4.4}, "thermal_pressure_at_300_K_MPa_per_K": 0.96, "zero_point_swelling_percent_of_volume": 0.47, "volume_at_300_K_Å3_per_atom": 25.3, "density_at_300_K_g_per_cm3": 3.73, "static_bulk_modulus_GPa": 54, "bulk_modulus_at_0_K_GPa": 54, "bulk_modulus_at_300_K_GPa": 53, "heat_capacity_at_constant_pressure_at_300_K_J_per_K_mol_atoms": 23.2, "specific_heat_at_300_K_J_per_g_K": 0.408, "calculated_wavevectors": [{"at": "q = (1/4, 0, 0)", "percent_of_zone": 12.5, "modes_as_cm-1_and_gruneisen_parameter": [[36, -0.5], [36, -0.5], [59, 1.1], [76, -1.4], [76, -1.4], [85, -1.0], [92, -1.1], [93, -1.0], [93, -1.0], [159, 1.2], [170, 1.15], [173, 1.28], [189, 1.91], [189, 1.91], [207, 1.78], [276, 1.66], [276, 1.66], [277, 1.9], [278, 1.81], [278, 1.81], [301, 1.25], [301, 1.25], [303, 1.22], [340, 1.06]]}, {"at": "q = (1/4, 1/4, 0)", "percent_of_zone": 25.0, "modes_as_cm-1_and_gruneisen_parameter": [[34, -1.2], [53, -0.2], [75, -0.5], [76, -1.4], [83, -1.1], [86, -0.8], [92, 0.4], [92, -0.8], [110, -0.6], [156, 1.1], [158, 1.2], [169, 1.2], [189, 1.89], [191, 1.9], [207, 1.76], [276, 1.66], [277, 1.84], [277, 1.64], [280, 1.82], [280, 1.8], [294, 1.27], [300, 1.31], [304, 1.23], [331, 1.1]]}, {"at": "q = (1/2, 1/4, 0)", "percent_of_zone": 25.0, "modes_as_cm-1_and_gruneisen_parameter": [[57, -0.9], [62, -0.8], [70, -0.4], [78, -0.9], [82, -0.7], [83, -0.7], [104, -0.4], [112, -0.5], [125, 0.8], [129, 1.1], [158, 1.1], [163, 1.2], [189, 1.88], [189, 1.88], [209, 1.77], [275, 1.66], [277, 1.79], [278, 1.7], [282, 1.75], [283, 1.75], [289, 1.34], [292, 1.37], [302, 1.28], [326, 1.12]]}, {"at": "q = (1/2, 1/4, 1/4)", "percent_of_zone": 25.0, "modes_as_cm-1_and_gruneisen_parameter": [[55, -1.4], [64, -1.2], [65, -0.6], [66, -0.5], [74, -1.1], [74, -1.2], [93, -0.3], [100, -0.4], [141, 0.8], [144, 0.9], [161, 0.8], [165, 1.0], [191, 1.9], [191, 1.88], [206, 1.75], [276, 1.66], [277, 1.65], [278, 1.78], [282, 1.73], [284, 1.77], [292, 1.36], [295, 1.34], [302, 1.31], [320, 1.16]]}, {"at": "q = (1/2, 1/2, 1/4)", "percent_of_zone": 12.5, "modes_as_cm-1_and_gruneisen_parameter": [[56, -1.4], [56, -1.4], [60, -1.6], [63, -1.4], [68, -0.7], [78, -0.6], [78, -0.6], [81, -0.6], [158, 0.8], [158, 0.8], [158, 0.8], [164, 0.9], [192, 1.88], [192, 1.88], [202, 1.77], [275, 1.64], [279, 1.73], [279, 1.64], [281, 1.74], [281, 1.74], [297, 1.38], [300, 1.38], [300, 1.38], [312, 1.18]]}]}, "ground_state": {"method": "r²SCAN+rVV10", "program": "dft", "energy_above_hull_meV_per_atom": 31, "magnetic_order": "none"}, "notes_on_the_results": {"notes": ["As a check, a set that samples the zone more coarsely (2 special wavevectors, in supercells of up to 32 atoms) gives a mean coefficient of 5.9 × 10⁻⁶/K and a mean Grüneisen parameter of 0.63, both at 300 K. Both sets were chosen by the learned potentials PET-OMAD and PET-MAD, which give 5.7 and 5.6 × 10⁻⁶/K for the mean coefficient at 300 K, on structures that the potentials relaxed and DFT didn't.", "In the coarser set of wavevectors, the Grüneisen parameters of the groups of modes differ by up to 0.03, and their mean frequencies by up to 1%.", "Modes with a negative Grüneisen parameter, which stiffen as the crystal swells, take 2.8 × 10⁻⁶/K from the mean coefficient, which is 32% of what the rest adds. In the coarser set that share is 32%. They lie at 73 cm⁻¹ on average, with 67% of their kinetic energy on Se.", "In DFT the crystal has no imaginary mode at the wavevectors that were calculated for these numbers, near the volume that zero-point motion gives it. It is stable throughout the zone in the learned potentials PET-OMAD, PET-MAD and PET-OMat, on structures that the potentials relaxed and DFT didn't.", "A separate calculation of its harmonic spectrum, by frozen waves, found no imaginary mode at its own wavevectors."]}, "run_times": {"this_property": ["The learned potential PET-OMAD, relaxation, and quasi-harmonic phonons in supercells (8-atom unit cell): 42 s on 4 vCPUs (Intel Xeon).", "The learned potential PET-MAD, relaxation, and quasi-harmonic phonons in supercells (8-atom unit cell): 66 s on 4 vCPUs (Intel Xeon).", "The learned potential PET-OMat, relaxation, and quasi-harmonic phonons in supercells (8-atom unit cell): 60 s on 4 vCPUs (AMD EPYC).", "r²SCAN+rVV10 single point, 8 runs (8 atoms, 108 k-points): 12 to 18 s each on 4 vCPUs (Intel Xeon), summing to 2.0 min.", "r²SCAN+rVV10 single point, 58 runs (32 atoms): from 26 s to 77 s (both of those: 24 k-points) on 16 vCPUs (Intel Xeon), summing to 42 min.", "Together these used 12 vCPU-hours."]}}